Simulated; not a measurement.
{"formula": "Y2CoRuO6", "space_group": "P2_1/c", "property": "refractive index and optical absorption", "method": {"name": "r²SCAN+U by independent particles, moved to HSE06's gap, without excitons, local fields, phonons or spin–orbit coupling", "program": "dft", "known_error": "We have no test on magnets, and in our tests on 54 other crystals with direct gaps over 1.2 eV, it missed the refractive index measured below the gap by 3% on average."}, "notes": ["The onsets share the error of HSE06's gap. In our tests on 44 magnetic insulators of 3d metals, HSE06 missed the measured gap, mostly an edge of absorption, by 0.7 eV on average, and was usually too wide.", "Coordinates of k are in the reciprocal axes of the conventional cell.", "The remaining notes are on the crystal's structure and ground state.", "r²SCAN+U can choose the wrong magnetic order, or give one to a crystal that really has none."], "caution": "Some of these results are doubtful; see the notes after them.", "structure": {"cell": {"a": 5.257, "b": 5.765, "c": 9.191, "beta": 124.85}, "sites": [["Y", "4e", 0.2187, 0.0792, 0.7481], ["Co", "2a", 0, 0, 0], ["Ru", "2d", 0.5, 0, 0.5], ["O", "4e", 0.1284, 0.1896, 0.4423], ["O", "4e", 0.2594, 0.6954, 0.438], ["O", "4e", 0.3815, 0.0452, 0.2587]], "relaxed_in": "r²SCAN+U (U = 2.3 eV on Co)", "starting_structure": "a guess, made by putting other elements into another crystal's structure, and relaxing or resizing it with learned potentials"}, "values": {"refractive_index_at_long_wavelengths": 2.32, "electronic_permittivity": 5.39, "refractive_index_at_589_nm": 2.47, "refractive_index_at_589_nm_by_polarisation": {"along a": 2.38, "along b": 2.51, "perpendicular to the ab plane": 2.52}, "birefringence_at_long_wavelengths": 0.057, "birefringence_at_589_nm": 0.136, "abbe_number": null, "onset_of_direct_absorption_at_1_per_μm_eV": 1.96, "onset_above_band_gap_eV": 0.03, "onset_of_direct_absorption_at_10_per_μm_eV": 3.08, "direct_absorption_at_589_nm_per_μm": 3.8, "efficiency_of_an_ideal_solar_cell_0.5_μm_thick_by_direct_absorption_percent": 21.4}, "ground_state": {"method": "r²SCAN+U", "program": "dft", "energy_above_hull_meV_per_atom": 9, "magnetic_order": "antiferromagnetic"}, "notes_on_the_results": {"notes": ["Every transition is moved up by 1.40 eV, which makes the least direct gap 1.94 eV, as in HSE06. That is also its band gap, to within 0.02 eV.", "The transition across r²SCAN+U's least direct gap, at the zone-boundary point k = (0.5, 0.5, 0), is forbidden or nearly so: its Kane energy 2|p|²/m is under 0.01 eV. No transition at that point up to 3.0 eV higher has a mean Kane energy of 1 eV.", "Some polarisation reaches 1 per μm at 1.95 eV, and at 2.54 eV all of them do, a spread of 0.59 eV. The first polarisation lies along b and the last along b, 0° apart. In between, the strongest absorption falls back to 1.2 per μm, at 2.53 eV.", "Up to 9 eV, the mean ε₂, smoothed, has peaks of 0.67 at 2.1 eV, 3.5 at 3.5 eV and 4.0 at 5.5 eV.", "Light of 589 nm lies above the direct gap, so the index there is the real part of a complex one, which we haven't tested and which can change fast with the wavelength. The mean index rises by 0.0906 from 656 to 486 nm, for an Abbe number of 16.1, which doesn't count, since the crystal absorbs at or near those wavelengths.", "Sunlight (AM1.5G) offers 16.2 mA/cm² above the band gap of 1.93 eV, of which a film 500 nm thick on a mirror, with no reflection at its front, absorbs 14.3. With only the radiative loss of a perfect absorber with that gap, a film's efficiency would be 21.4%. That is as uncertain as the absorption near the edge.", "The shift exceeds the gap that it corrects, so the strength of the absorption near the edge is uncertain. Where that absorption is strong, the index is uncertain too, even at long wavelengths. In a magnet one shift for all transitions is crude, and those within an ion's own shell, which colour many such crystals, are missing.", "HSE06 can hold up moments and open a false gap in a compound of a 4d or 5d metal that is really a metal, as many ruthenates and molybdates are.", "The remaining notes are on the crystal's structure and ground state.", "The crystal has moments on Ru, which has no U, and in our tests on such compounds the gap in r²SCAN+U was typically a third of HSE06's.", "The ground state leaves out spin–orbit coupling, which is strong on Ru, and can change or remove the moments, and with them the order and any gap."]}, "run_times": {"this_property": ["HSE06 single point with band energies (20 atoms, 36 k-points, bands at 8 k-points, spin-polarised): 2.1 min on 16 vCPUs (AMD EPYC).", "r²SCAN+U single point with independent-particle optics, 2 runs (20 atoms, 180 k-points, spin-polarised): 2.1 min (1 k-point for the optics, 66 empty bands) and 30 min (93 empty bands) on 16 vCPUs (AMD EPYC).", "Together these used 9.1 vCPU-hours."]}}